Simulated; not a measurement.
{"series": "on bare Mo(110): first SiMe₃L dissociates at its bond to L; and in this step the two parts join again and leave", "what_changes": "the ligand L", "about": "These values are gathered from the members' own records, and the series may have further members that aren't given here. A pair of members is compared in the methods that have both. The methods disagree on it if two put it in opposite orders, each by more than any stated margin, and it's otherwise too close to tell if one is within that margin. Signs are counted likewise. A percentage is null where the mean size is within the margin. Agreement between methods doesn't show that they're right.", "quantities": [{"quantity": "the barrier from the lowest earlier minimum on the surface to the saddle, in eV", "methods_and_checks": ["Plane-wave PAW DFT on slabs in the DFT code, with no zero-point terms. A learned potential proposed the structures, r²SCAN+rVV10 converged them, and any other method is a single point on those. This sort of step hasn't been checked against measurements. Where 17 of our saddles' energies from the gas were set against experiments, mostly for small molecules on silicon and metals, r²SCAN+rVV10 was off by 0.38 eV on average (70% of their mean size), and too low in 16. On the same structures the error was 0.30 eV (55%) in rev-vdW-DF2, 0.28 eV (51%) in RPBE. RPBE has no dispersion term, so can put a state that dispersion binds, as it does a large adsorbed molecule, far too high. The methods' agreement is therefore also counted without it."], "members": [{"member": "Cl", "r²SCAN+rVV10": 2.38, "rev-vdW-DF2": 2.13, "RPBE": 1.76}, {"member": "F", "r²SCAN+rVV10": 1.37, "rev-vdW-DF2": 1.27, "RPBE": 1.19}], "agreement": {"margin": 0.03, "all methods but RPBE": {"on_each_member's_sign": {"agree": 2, "disagree": 0}, "on_each_pair's_order": {"agree": 1, "disagree": 0}}, "all methods": {"on_each_member's_sign": {"agree": 2, "disagree": 0}, "on_each_pair's_order": {"agree": 1, "disagree": 0}}, "rev-vdW-DF2 against r²SCAN+rVV10": {"on_each_member's_sign": {"agree": 2, "disagree": 0}, "on_each_pair's_order": {"agree": 1, "disagree": 0}, "mean_difference": -0.175, "mean_absolute_difference_as_percent_of_the_mean_size": 9.3, "mean_absolute_difference_in_changes_between_members_as_percent_of_their_mean_size": 14.9}, "RPBE against r²SCAN+rVV10": {"on_each_member's_sign": {"agree": 2, "disagree": 0}, "on_each_pair's_order": {"agree": 1, "disagree": 0}, "mean_difference": -0.4, "mean_absolute_difference_as_percent_of_the_mean_size": 21.3, "mean_absolute_difference_in_changes_between_members_as_percent_of_their_mean_size": 43.6}}}, {"quantity": "the largest rise on the whole way from the reactants to the products, any desorption included, in eV", "methods_and_checks": ["Plane-wave PAW DFT on slabs in the DFT code, with no zero-point terms. A learned potential proposed the structures, r²SCAN+rVV10 converged them, and any other method is a single point on those. This sort of step hasn't been checked against measurements. Where 17 of our saddles' energies from the gas were set against experiments, mostly for small molecules on silicon and metals, r²SCAN+rVV10 was off by 0.38 eV on average (70% of their mean size), and too low in 16. On the same structures the error was 0.30 eV (55%) in rev-vdW-DF2, 0.28 eV (51%) in RPBE. RPBE has no dispersion term, so can put a state that dispersion binds, as it does a large adsorbed molecule, far too high. The methods' agreement is therefore also counted without it."], "members": [{"member": "Cl", "r²SCAN+rVV10": 2.65, "rev-vdW-DF2": 2.35, "RPBE": 1.76}, {"member": "F", "r²SCAN+rVV10": 1.41, "rev-vdW-DF2": 1.27, "RPBE": 1.19}], "agreement": {"margin": 0.03, "all methods but RPBE": {"on_each_member's_sign": {"agree": 2, "disagree": 0}, "on_each_pair's_order": {"agree": 1, "disagree": 0}}, "all methods": {"on_each_member's_sign": {"agree": 2, "disagree": 0}, "on_each_pair's_order": {"agree": 1, "disagree": 0}}, "rev-vdW-DF2 against r²SCAN+rVV10": {"on_each_member's_sign": {"agree": 2, "disagree": 0}, "on_each_pair's_order": {"agree": 1, "disagree": 0}, "mean_difference": -0.22, "mean_absolute_difference_as_percent_of_the_mean_size": 10.8, "mean_absolute_difference_in_changes_between_members_as_percent_of_their_mean_size": 12.9}, "RPBE against r²SCAN+rVV10": {"on_each_member's_sign": {"agree": 2, "disagree": 0}, "on_each_pair's_order": {"agree": 1, "disagree": 0}, "mean_difference": -0.555, "mean_absolute_difference_as_percent_of_the_mean_size": 27.3, "mean_absolute_difference_in_changes_between_members_as_percent_of_their_mean_size": 54.0}}}, {"quantity": "the reaction energy, in eV", "methods_and_checks": ["Plane-wave PAW DFT on slabs in the DFT code, with no zero-point terms. A learned potential proposed the structures, r²SCAN+rVV10 converged them, and any other method is a single point on those. This sort of step hasn't been checked against measurements. Where 17 of our saddles' energies from the gas were set against experiments, mostly for small molecules on silicon and metals, r²SCAN+rVV10 was off by 0.38 eV on average (70% of their mean size), and too low in 16. On the same structures the error was 0.30 eV (55%) in rev-vdW-DF2, 0.28 eV (51%) in RPBE. RPBE has no dispersion term, so can put a state that dispersion binds, as it does a large adsorbed molecule, far too high. The methods' agreement is therefore also counted without it."], "members": [{"member": "Cl", "r²SCAN+rVV10": 2.65, "rev-vdW-DF2": 2.35, "RPBE": 0.82}, {"member": "F", "r²SCAN+rVV10": 1.41, "rev-vdW-DF2": 1.13, "RPBE": -0.21}], "agreement": {"margin": 0.03, "all methods but RPBE": {"on_each_member's_sign": {"agree": 2, "disagree": 0}, "on_each_pair's_order": {"agree": 1, "disagree": 0}}, "all methods": {"on_each_member's_sign": {"agree": 1, "disagree": 1}, "on_each_pair's_order": {"agree": 1, "disagree": 0}}, "rev-vdW-DF2 against r²SCAN+rVV10": {"on_each_member's_sign": {"agree": 2, "disagree": 0}, "on_each_pair's_order": {"agree": 1, "disagree": 0}, "mean_difference": -0.29, "mean_absolute_difference_as_percent_of_the_mean_size": 14.3, "mean_absolute_difference_in_changes_between_members_as_percent_of_their_mean_size": 1.6}, "RPBE against r²SCAN+rVV10": {"on_each_member's_sign": {"agree": 1, "disagree": 1}, "on_each_pair's_order": {"agree": 1, "disagree": 0}, "mean_difference": -1.73, "mean_absolute_difference_as_percent_of_the_mean_size": 85.0, "mean_absolute_difference_in_changes_between_members_as_percent_of_their_mean_size": 16.9}}}]}